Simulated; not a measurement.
{"formula": "YMg8Ni4", "space_group": "I4/mmm", "property": "optical response and colour of a metal", "method": {"name": "r²SCAN", "program": "dft", "known_error": "In our tests on 21 metals, its reflectance near 633 nm missed the measured one by 4 percentage points in the median, but by 19 to 28 in copper, TiN and AuAl₂, and in an earlier test by 38 in VN."}, "notes": ["The spectrum is that of independent particles, without local fields or spin–orbit coupling. The free electrons' damping isn't calculated, but taken as 0.1 eV. The transitions between bands are smeared by 0.1 eV, and their lifetimes, which would smooth peaks and dips, are left out.", "A reflectance is a flat surface's at normal incidence, and the colour is that of its mirror reflection in daylight. They and ε are means over polarisations. The film is free-standing and has that mean ε, and the sunlight is AM1.5G. The sphere is far smaller than the wavelength, and a value for a range is a mean over photon energy. The dip is the lowest clear local minimum from 390 to 750 nm, and its place is only rough.", "The lowest plasmon is taken as the first energy at which ε₁ rises through zero with an ε₂ under 2, or under 5 if that zero is sharp. The strongest peak of energy loss can lie far higher. Over 8 eV ε₁ often grazes zero, so the plasmon can be many eV wide, and another zero could have counted. Its energy hasn't been tested against measurement."], "values": {"unscreened_plasma_energy_of_free_electrons_eV": 3.83, "least_unscreened_plasma_energy_over_polarisations_eV": 3.31, "polarisation_of_plasmon_and_onset": "across c", "lowest_plasmon_eV": 12.21, "interband_onset_eV": null, "reflectance_percent": {"450 nm": 64, "550 nm": 57, "633 nm": 55, "650 nm": 57}, "permittivity_at_633_nm": {"ε1": -3.6, "ε2": 16}, "dip_in_reflectance": {"wavelength_nm": 600, "reflectance_percent": 54}, "interband_ε2": {"0.5 eV": 143, "0.75 eV": 59, "1 eV": 29, "1.25 eV": 20, "1.5 eV": 17, "2 eV": 16, "3 eV": 9.5, "5 eV": 4.3}, "plasmonic_quality_−ε1/ε2_at_633_nm": 0.23, "colour_CIELAB": {"L*": 80, "a*": -1, "b*": -6, "C*": 6}, "sunlight_absorbed_by_an_opaque_piece_percent": 33, "daylight_through_a_10_nm_film_percent": 24, "width_of_hyperbolic_range_eV": 0.0, "absorption_of_a_small_sphere_in_water_um2_per_um3": {"400 to 700 nm": 17, "700 to 1350 nm": 5.2}, "mean_interband_ε2_from_800_to_2500_nm": 44}, "structure": {"cell": {"a": 9.18, "c": 5.358}, "sites": [["Y", "2a", 0, 0, 0], ["Mg", "8i", 0.3357, 0, 0], ["Mg", "8j", 0.2796, 0.5, 0], ["Ni", "8f", 0.25, 0.25, 0.25]], "relaxed_in": "r²SCAN", "starting_structure": "a calculated one from the Alexandria database"}, "ground_state": {"method": "r²SCAN", "program": "dft", "energy_above_hull_meV_per_atom": 60, "magnetic_order": "none"}, "notes_on_the_results": {"notes": ["The free electrons' plasma energy is 3.83 eV (4.1 across c and 3.3 along c). The plasmon is given for light polarised across c, where the crystal conducts best. With the transitions between bands, the lowest plasmon lies at 12.21 eV, where that polarisation's ε₁ rises through zero and ε₂, with the free electrons' part, is 0.57.", "For light polarised across c, the ε₂ of the transitions between bands is already over 1 at 0.3 eV, the lowest energy that is looked at, so no onset is given. A clear window, in which it stays under 1 just above the plasmon, is looked for only where the plasmon lies under 5 eV.", "The absorption of a small sphere of it in water has no strong, clear peak between 0.5 and 5 eV, but rises to 128 μm² per μm³ by 5 eV. The sphere's plasmon needs ε₁ near −3.5 and a small ε₂."]}, "run_times": {"this_property": ["r²SCAN single point with independent-particle optics (13 atoms, 256 k-points, 128-point k-mesh for the optics, 176 bands, k·p interpolation between the k-points): 1.9 min on 4 vCPUs (AMD EPYC)."]}}